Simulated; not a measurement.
{"material": "amorphous SiO₂/largely crystalline HfO₂ with an oxide layer of 75% Pm and 25% Ce", "family": "dipole layers between amorphous silica and largely crystalline hafnia", "design": {"dopant": "Ce", "codopant": "Pm", "share": 75}, "added_cations_1e14_per_cm2": {"Ce": 1.81, "Pm": 5.44}, "method": "Learned potentials made this structure. NEP89 quenched the two films, and PET-MAD relaxed them, and then, with every mass set to 25 u, melted the middle of the stack at 5000 K, held it at 3200 K for 4.5 ps, cooled it to 1400 K in 9 ps and then to 100 K, and relaxed it. r²SCAN in our DFT code at 500 eV (PAW, Γ point, dipole correction) then relaxed it for up to 12 steps, towards 0.12 eV/Å. Atoms tagged 0 stayed where the potentials put them, and those tagged 2 moved as one body. The undoped stacks' and crystalline oxides' values were calculated beforehand in our DFT code, with the same PAW files. A threshold shift is the vacuum step of a blank, which is the same stack with a layer of HfO₂, less this stack's. The learned potential is poor for open 4f shells, so it melted La in place of Pm, and only the DFT relaxation tells the two apart. There Pm is trivalent, with its 4f electrons held in the core, so their levels are left out of the gap.", "check_against_measurements": "This method missed its check: for six elements, differences between mean shifts were 0.32 V off, where 0.25 was allowed and predicting no change gives 0.44. That supports a large change's direction, and not its size. The other quantities are unchecked. No measured shift was compared for Ce. No measured shift was compared for Pm.", "limits": "There is no silicon channel, gate metal or fixed charge, and the layer was put at the interface by hand. The potentials have no explicit long-range electrostatics. PET-MAD's energies favour large dipoles more than r²SCAN's do, so it probably exaggerates differences between layers. The slab's free faces can set its gap. The melt's height is fixed by an assumed volume for each oxide, which the added thickness mostly repeats.", "note": "This is one small glass. Its step scatters from glass to glass by 0.6 to 1.2 V, depending on the layer, so only the mean of many is a prediction. A state's shares are as our DFT code divides it among the atoms, and another division would give other shares.", "caution": "Some of these results are doubtful; see the notes after them.", "zero_of_the_shifts": "The blank only adds HfO₂ to HfO₂, which should shift nothing, yet its vacuum step lies 0.26 ± 0.05 V from that of the stack with no layer, for an unknown cause. So the zero of these shifts is unsure by about that much, and those from the blank were mostly more negative than the measured ones.", "threshold_shift_of_all_cells_V": {"mean": -0.546, "standard_error": 0.064, "cells": 127, "mean_from_the_stack_with_no_layer": -0.279}, "r2SCAN": {"vacuum_step_hafnia_less_silica_eV": -1.395, "slab_gap_eV": 1.934, "highest_filled_state_shares": {"O": 0.91, "Si": 0.01, "Hf": 0.01, "Pm": 0.01, "Ce": 0.06}, "lowest_empty_state_shares": {"O": 0.04, "Si": 0.0, "Hf": 0.0, "Pm": 0.0, "Ce": 0.95}, "threshold_shift_V": -0.213, "largest_force_left_eV_per_angstrom": 0.09, "dopants": {"Ce": {"effective_coordination_number": 4.71, "oxygen_bond_angstrom": 2.223, "share_of_its_oxygens_on_Si": 0.38, "share_of_its_oxygens_on_Hf": 0.25}, "Pm": {"effective_coordination_number": 5.69, "oxygen_bond_angstrom": 2.401, "share_of_its_oxygens_on_Si": 0.59, "share_of_its_oxygens_on_Hf": 0.27}}, "Si_O_Si_bridges": 39, "oxygens_on_one_Si": 18, "O_O_bonds": 0}, "structure_from_the_learned_potentials": {"cell_angstrom": [10.5, 10.5, 29.0], "elements": "O O O Si O Si O Si O O O Si Si O Si O Si O O Si O O O Si Si O O O Si Si O Si O Si O Si O Si O Si O O Si O Si O O O O Si O O O O O O O O O O Si O Si O Si O O O O O Si O Hf Hf O Hf O O O O O O Hf O Hf Hf O Hf O Hf O O O O O Hf Hf Hf O O Hf O Hf O O O O Hf Hf O O O Hf O O O Hf O O Hf O O O Hf O O O O O O Hf O Hf O O O Hf O O Hf O O Hf O Pm O Pm O O O Pm Pm O Ce O O Pm Pm Ce O O O O O O", "tags": "111010011010001111101001000000111001010101100100101101010011110010001110222112122122121111221112111212121121212122121122212221212111212212121221111111111111111111111", "positions_angstrom": [[2.428, 6.314, 9.884], [2.869, 1.695, 12.455], [3.864, 8.247, 10.991], [3.048, 6.274, 8.325], [5.978, 8.225, 12.745], [3.704, 4.766, 5.859], [3.866, 1.414, 7.37], [2.354, 7.813, 10.642], [1.846, 4.1, 12.456], [5.513, 8.206, 5.245], [7.583, 6.245, 12.025], [8.765, 9.824, 6.177], [5.03, 0.634, 8.187], [2.208, 0.648, 5.421], [9.451, 3.245, 15.167], [1.799, 7.493, 12.156], [5.73, 7.339, 8.904], [0.708, 8.898, 14.056], [8.298, 1.719, 9.732], [8.962, 6.721, 6.369], [4.76, 0.563, 9.783], [8.94, 5.704, 7.648], [10.147, 10.12, 5.333], [2.061, 8.113, 13.67], [7.987, 1.631, 8.164], [7.657, 6.452, 5.398], [0.04, 3.918, 8.806], [5.44, 9.821, 7.295], [5.764, 9.775, 5.688], [8.961, 4.293, 8.445], [8.299, 8.824, 11.639], [7.517, 7.83, 12.689], [0.583, 1.1, 9.287], [3.611, 1.467, 5.769], [2.461, 5.691, 5.256], [7.474, 10.348, 16.92], [8.666, 0.412, 7.367], [0.215, 4.062, 12.299], [1.766, 6.825, 7.503], [0.552, 9.985, 8.993], [6.324, 6.992, 7.442], [8.183, 4.554, 9.904], [2.893, 3.074, 11.593], [6.371, 1.542, 8.237], [6.106, 6.777, 5.837], [10.161, 3.901, 13.804], [8.414, 3.063, 7.515], [5.112, 5.533, 5.433], [1.532, 9.029, 9.911], [1.471, 6.856, 5.894], [5.749, 6.149, 9.969], [9.536, 9.467, 9.35], [4.819, 0.511, 5.093], [3.31, 9.142, 13.854], [8.879, 8.308, 6.774], [4.345, 3.76, 11.412], [3.632, 4.993, 7.48], [3.628, 3.132, 5.447], [9.012, 7.036, 9.937], [10.376, 2.835, 11.275], [8.39, 8.538, 10.023], [2.451, 6.871, 14.663], [1.202, 9.896, 5.839], [1.726, 8.403, 5.36], [8.681, 5.793, 10.89], [1.096, 9.805, 7.444], [4.09, 7.516, 8.523], [7.354, 10.024, 5.361], [0.044, 9.632, 16.857], [2.178, 2.968, 10.112], [0.608, 2.66, 9.801], [10.402, 6.494, 5.627], [4.139, 9.34, 23.473], [9.396, 9.335, 23.485], [5.285, 0.586, 23.907], [3.126, 9.575, 19.79], [1.602, 4.199, 20.189], [0.359, 2.334, 22.089], [5.427, 5.65, 14.22], [5.611, 5.838, 22.088], [5.282, 4.089, 23.902], [5.376, 7.256, 16.524], [4.135, 5.836, 23.473], [8.141, 2.335, 21.902], [9.674, 8.766, 15.262], [1.476, 0.586, 22.371], [7.228, 5.714, 18.144], [0.568, 7.745, 17.988], [1.557, 0.475, 20.235], [8.447, 5.564, 19.765], [0.362, 9.336, 22.09], [8.137, 5.838, 21.902], [7.846, 3.316, 14.914], [9.34, 3.751, 19.238], [3.816, 3.767, 19.051], [1.471, 7.585, 22.367], [5.706, 4.158, 18.535], [2.631, 2.282, 19.73], [7.307, 7.589, 20.157], [2.845, 0.591, 23.846], [0.212, 0.333, 18.508], [0.038, 7.581, 23.9], [2.87, 5.773, 19.732], [5.281, 7.587, 23.904], [4.598, 8.825, 18.705], [10.133, 6.111, 18.889], [8.1, 0.587, 23.864], [5.976, 7.472, 18.406], [4.136, 2.336, 23.475], [3.93, 0.868, 19.407], [2.884, 5.833, 21.884], [8.499, 0.684, 17.938], [1.473, 4.085, 22.368], [2.89, 9.347, 21.885], [6.68, 2.526, 18.243], [5.616, 9.339, 22.094], [8.03, 2.182, 19.658], [9.486, 0.75, 20.087], [2.842, 4.088, 23.841], [9.393, 2.332, 23.485], [0.356, 5.834, 22.085], [9.92, 7.194, 16.428], [8.096, 7.587, 23.858], [6.727, 4.087, 22.384], [0.038, 4.083, 23.903], [5.428, 4.314, 16.562], [2.889, 2.334, 21.884], [8.263, 7.634, 14.114], [2.842, 7.588, 23.836], [6.966, 4.091, 20.286], [8.197, 9.555, 19.81], [1.963, 6.02, 17.906], [9.391, 5.833, 23.484], [6.895, 0.53, 20.304], [8.095, 4.086, 23.858], [8.145, 9.344, 21.903], [0.508, 4.294, 17.9], [0.043, 0.584, 23.905], [2.029, 7.594, 20.161], [6.731, 0.588, 22.388], [1.088, 2.238, 18.32], [5.616, 2.337, 22.094], [6.726, 7.588, 22.385], [10.356, 1.925, 15.371], [3.969, 9.483, 16.321], [1.869, 3.938, 16.296], [4.759, 6.171, 12.02], [6.841, 8.514, 9.438], [7.354, 9.002, 17.919], [8.175, 10.061, 15.511], [5.722, 2.23, 14.994], [4.499, 10.201, 12.082], [10.03, 8.886, 19.272], [2.021, 2.327, 14.752], [10.035, 5.379, 11.661], [9.639, 4.269, 16.447], [7.264, 5.767, 15.54], [6.356, 2.461, 10.765], [3.657, 5.356, 15.665], [4.803, 6.082, 19.31], [5.97, 0.312, 16.523], [2.041, 9.396, 18.112], [3.767, 3.541, 14.501], [3.482, 1.062, 15.548], [6.002, 1.443, 12.7]]}, "structure_after_r2SCAN": {"cell_angstrom": [10.5, 10.5, 29.0], "elements": "O O O Si O Si O Si O O O Si Si O Si O Si O O Si O O O Si Si O O O Si Si O Si O Si O Si O Si O Si O O Si O Si O O O O Si O O O O O O O O O O Si O Si O Si O O O O O Si O Hf Hf O Hf O O O O O O Hf O Hf Hf O Hf O Hf O O O O O Hf Hf Hf O O Hf O Hf O O O O Hf Hf O O O Hf O O O Hf O O Hf O O O Hf O O O O O O Hf O Hf O O O Hf O O Hf O O Hf O Pm O Pm O O O Pm Pm O Ce O O Pm Pm Ce O O O O O O", "tags": "111010011010001111101001000000111001010101100100101101010011110010001110222112122122121111221112111212121121212122121122212221212111212212121221111111111111111111111", "positions_angstrom": [[2.457, 6.269, 9.878], [2.866, 1.65, 12.205], [3.81, 8.314, 10.862], [3.048, 6.274, 8.325], [5.797, 8.154, 12.591], [3.704, 4.766, 5.859], [3.866, 1.414, 7.37], [2.327, 7.786, 10.604], [1.93, 4.159, 12.262], [5.513, 8.206, 5.245], [7.509, 6.175, 11.966], [8.765, 9.824, 6.177], [5.03, 0.634, 8.187], [2.208, 0.648, 5.421], [9.411, 3.138, 14.88], [2.002, 7.263, 12.15], [5.727, 7.371, 8.88], [0.536, 8.778, 13.572], [8.284, 1.709, 9.734], [8.962, 6.721, 6.369], [4.768, 0.587, 9.786], [8.94, 5.704, 7.648], [10.147, 10.12, 5.333], [2.011, 8.133, 13.561], [7.987, 1.631, 8.164], [7.657, 6.452, 5.398], [0.04, 3.918, 8.806], [5.44, 9.821, 7.295], [5.764, 9.775, 5.688], [8.961, 4.293, 8.445], [8.196, 8.777, 11.64], [7.332, 7.754, 12.594], [0.578, 1.072, 9.257], [3.611, 1.467, 5.769], [2.461, 5.691, 5.256], [7.468, 10.161, 16.469], [8.666, 0.412, 7.367], [0.287, 4.089, 12.162], [1.766, 6.825, 7.503], [0.503, 9.961, 8.982], [6.324, 6.992, 7.442], [8.16, 4.529, 9.881], [2.937, 3.071, 11.418], [6.371, 1.542, 8.237], [6.106, 6.777, 5.837], [10.244, 3.854, 13.643], [8.414, 3.063, 7.515], [5.112, 5.533, 5.433], [1.41, 8.947, 9.929], [1.471, 6.856, 5.894], [5.787, 6.162, 9.909], [9.479, 9.481, 9.353], [4.819, 0.511, 5.093], [3.122, 9.312, 13.636], [8.879, 8.308, 6.774], [4.396, 3.746, 11.229], [3.632, 4.993, 7.48], [3.628, 3.132, 5.447], [8.938, 7.042, 9.91], [10.462, 2.815, 11.209], [8.338, 8.546, 10.016], [2.445, 7.196, 14.83], [1.202, 9.896, 5.839], [1.726, 8.403, 5.36], [8.635, 5.779, 10.848], [1.096, 9.805, 7.444], [4.09, 7.516, 8.523], [7.354, 10.024, 5.361], [0.099, 9.486, 16.372], [2.219, 2.97, 9.94], [0.641, 2.64, 9.724], [10.402, 6.494, 5.627], [4.187, 9.127, 22.975], [9.444, 9.122, 22.987], [5.334, 0.374, 23.409], [3.164, 9.363, 19.304], [1.641, 3.989, 19.699], [0.407, 2.122, 21.591], [5.181, 5.552, 13.868], [5.659, 5.626, 21.59], [5.33, 3.876, 23.404], [5.415, 7.101, 16.094], [4.183, 5.623, 22.975], [8.19, 2.122, 21.404], [9.601, 8.621, 14.876], [1.525, 0.374, 21.873], [7.266, 5.524, 17.65], [0.64, 7.551, 17.474], [1.594, 0.263, 19.73], [8.486, 5.373, 19.278], [0.41, 9.124, 21.592], [8.185, 5.625, 21.404], [7.81, 3.234, 14.547], [9.378, 3.552, 18.84], [3.847, 3.566, 18.543], [1.52, 7.372, 21.869], [5.742, 3.978, 18.082], [2.686, 2.066, 19.231], [7.37, 7.378, 19.675], [2.894, 0.378, 23.348], [0.253, 0.159, 18.019], [0.087, 7.368, 23.402], [2.918, 5.571, 19.255], [5.329, 7.374, 23.406], [4.669, 8.639, 18.272], [10.179, 5.941, 18.462], [8.148, 0.374, 23.366], [6.027, 7.29, 17.948], [4.184, 2.123, 22.977], [3.987, 0.658, 18.974], [2.932, 5.62, 21.386], [8.493, 0.478, 17.511], [1.521, 3.872, 21.87], [2.938, 9.135, 21.387], [6.721, 2.355, 17.672], [5.665, 9.127, 21.596], [8.048, 1.97, 19.144], [9.533, 0.574, 19.602], [2.89, 3.875, 23.343], [9.442, 2.119, 22.987], [0.405, 5.621, 21.587], [9.941, 7.029, 16.002], [8.144, 7.374, 23.36], [6.775, 3.874, 21.886], [0.086, 3.871, 23.405], [5.441, 4.183, 16.123], [2.937, 2.122, 21.386], [8.01, 7.491, 14.041], [2.89, 7.376, 23.338], [6.983, 3.877, 19.79], [8.276, 9.358, 19.315], [2.0, 5.816, 17.465], [9.439, 5.62, 22.986], [6.943, 0.323, 19.811], [8.143, 3.873, 23.36], [8.194, 9.132, 21.405], [0.519, 4.117, 17.52], [0.091, 0.371, 23.407], [2.08, 7.394, 19.69], [6.779, 0.375, 21.89], [1.156, 2.037, 17.826], [5.664, 2.124, 21.596], [6.774, 7.375, 21.887], [10.275, 1.793, 15.098], [3.977, 9.2, 15.941], [1.806, 3.806, 15.877], [4.605, 6.167, 11.753], [6.801, 8.565, 9.407], [7.433, 8.782, 17.42], [8.198, 10.022, 15.06], [5.693, 2.063, 14.864], [4.418, 10.207, 11.965], [10.104, 8.718, 18.762], [2.006, 2.021, 14.546], [10.028, 5.391, 11.58], [9.56, 4.142, 16.166], [7.155, 5.546, 15.169], [6.31, 2.343, 10.722], [3.575, 5.165, 15.267], [4.839, 5.881, 18.822], [5.946, 0.061, 16.116], [2.142, 9.16, 17.587], [3.761, 3.274, 14.261], [3.478, 0.893, 15.438], [5.918, 1.332, 12.634]]}, "notes_on_the_results": {"known_limit": "Where our DFT code holds a lanthanide's 4f shell in the core, it uses pslibrary's PAW files with an added f projector. That projector was set by agreement with VASP, so a repeat in VASP isn't wholly independent. "}, "run_times": ["melt and quench of 2 cells with the learned potential PET-MAD, 64 runs (165 atoms): 2,588 to 6,067 s each on 4 vCPUs (AMD EPYC, Intel Xeon).", "r²SCAN relaxation in our DFT code, 128 runs (165 atoms): 529 to 2,604 s each on 16 vCPUs (AMD EPYC, Intel Xeon).", "HSE06 single point in our DFT code, 4 runs (165 atoms): 817 to 1,322 s each on 16 vCPUs (AMD EPYC, Intel Xeon)."]}